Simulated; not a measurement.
{"formula": "NbSb3O8", "space_group": "Pc", "property": "band gap", "method": {"name": "HSE06, without phonons or spin–orbit coupling, but for the values that name the coupling", "program": "dft", "known_error": "In our tests on 25 oxides of early transition metals to which it gave 2 to 4 eV, HSE06 missed the measured gap, mostly an edge of absorption, by 0.4 eV on average, and was usually too wide."}, "notes": ["The change that spin–orbit coupling makes to the gap is from HSE06 made self-consistent with it.", "Coordinates of k are in the reciprocal axes of the conventional cell."], "caution": "The crystal's structure or ground state is in some doubt; see the notes after the results.", "values": {"band_gap_eV": 3.14, "gap_type": "indirect", "valence_top_at": "Γ", "conduction_bottom_at": "zone-boundary point k = (0.5, 0.5, 0)", "least_direct_gap_eV": 3.48, "least_direct_gap_at": "zone-boundary point k = (0.5, 0.5, 0)", "band_gap_with_spin_orbit_eV": 3.13, "least_direct_gap_with_spin_orbit_eV": 3.48}, "structure": {"cell": {"a": 4.893, "b": 5.511, "c": 12.837, "beta": 112.31}, "sites": [["Nb", "2a", 0, 0.1232, 0], ["Sb", "2a", 0.2885, 0.2167, 0.7496], ["Sb", "2a", 0.5149, 0.3792, 0.5067], ["Sb", "2a", 0.7061, 0.2745, 0.2558], ["O", "2a", 0.1741, 0.3951, 0.9601], ["O", "2a", 0.2442, 0.1072, 0.4571], ["O", "2a", 0.3276, 0.0998, 0.1641], ["O", "2a", 0.4995, 0.3991, 0.6649], ["O", "2a", 0.5128, 0.4291, 0.3523], ["O", "2a", 0.6865, 0.0697, 0.8525], ["O", "2a", 0.7651, 0.3306, 0.0603], ["O", "2a", 0.8597, 0.1683, 0.5649]], "relaxed_in": "r²SCAN", "starting_structure": "a calculated one from the Materials Project"}, "ground_state": {"method": "r²SCAN", "program": "dft", "energy_above_hull_meV_per_atom": 3, "band_gap_eV": 2.46, "band_gap_with_spin_orbit_eV": 2.45, "magnetic_order": "none"}, "notes_on_the_results": {"notes": ["The remaining notes are on the crystal's structure and ground state.", "Learned potentials relaxed some other structures of this formula and put them higher, and DFT didn't calculate them, so one may still be lower."]}, "run_times": {"this_property": ["HSE06 single point with band energies, 2 runs (24 atoms): 47 s (18 k-points, bands at 2 k-points) and 69 s (36 k-points, bands at 5 k-points) on 16 vCPUs (AMD EPYC).", "HSE06+SOC single point with band energies (24 atoms, 18 k-points, bands at 2 k-points): 3.8 min on 32 vCPUs (AMD EPYC).", "Together these used 2.5 vCPU-hours."]}}